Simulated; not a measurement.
{"formula": "KLiTiTe3", "space_group": "P2_1/m", "property": "spin–orbit splittings at the band edges", "method": {"name": "r²SCAN with spin–orbit coupling", "program": "dft", "known_error": "In our tests on 11 semiconductors with no atom heavier than tellurium, r²SCAN's split-off energies were typically 5% under the measured ones (in Carrier and Wei, arXiv:cond-mat/0403409), while its gaps are usually too narrow, and its spin splittings have had only one test against measurement (Sakano et al., arXiv:1205.3005)."}, "notes": ["The bands, and so the gap, were made self-consistent with spin–orbit coupling, with no atom moved.", "The remaining notes are on the crystal's structure and ground state.", "With spin–orbit coupling a gap in r²SCAN+rVV10 is usually too narrow, so it needn't be nearer the real one than the gap without."], "caution": "The crystal's structure or ground state is in some doubt; see the notes after the results.", "values": {"r²SCAN_gap_without_the_coupling_eV": 0.13, "r²SCAN_gap_with_the_coupling_eV": 0.0}, "structure": {"cell": {"a": 8.458, "b": 4.083, "c": 10.691, "beta": 110.24}, "sites": [["K", "2e", 0.2288, 0.25, 0.1973], ["Li", "2e", 0.429, 0.25, 0.8971], ["Ti", "2e", 0.8067, 0.25, 0.3387], ["Te", "2e", 0.4093, 0.25, 0.6413], ["Te", "2e", 0.7635, 0.25, 0.0736], ["Te", "2e", 0.9469, 0.25, 0.6212]], "relaxed_in": "r²SCAN+rVV10", "starting_structure": "a calculated one from the Alexandria database"}, "ground_state": {"method": "r²SCAN+rVV10", "program": "dft", "energy_above_hull_meV_per_atom": 27, "magnetic_order": "none"}, "notes_on_the_results": {"notes": ["With the coupling any gap is under 0.05 eV in this functional, so there are no band edges to tell of.", "HSE06 with the coupling keeps a gap, of 0.32 eV.", "The remaining notes are on the crystal's structure and ground state.", "In r²SCAN+rVV10, a gap as narrow as this crystal's is often half the real one, or less.", "Spin–orbit coupling takes the ground state's density of states at the Fermi level from 0.00 to 0.06 per eV per atom."]}, "run_times": {"this_property": ["r²SCAN single point, 2 runs (12 atoms): 6 s (30 k-points) and 12 s (120 k-points) on 4 vCPUs (AMD EPYC).", "r²SCAN single point with band energies (12 atoms, 60 k-points, bands at 133 k-points): 16 s on 16 vCPUs (Intel Xeon).", "r²SCAN single point with band energies, 5 runs (12 atoms, 60 k-points): from 8 s (bands at 16 k-points) to 11 s (bands at 32 k-points) on 4 vCPUs (AMD EPYC), summing to 44 s.", "r²SCAN+SOC single point with band energies (12 atoms, 48 k-points, with a search for the band edges over many further k-points): 15 s on 16 vCPUs (Intel Xeon).", "Together these used 12 vCPU-minutes."]}}